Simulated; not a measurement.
{"formula": "Rb2CoCl5", "space_group": "P2/m", "property": "refractive index and optical absorption", "method": {"name": "r²SCAN+U+rVV10 by independent particles, moved to HSE06's gap, without excitons, local fields, phonons or spin–orbit coupling", "program": "dft", "known_error": "We have no test on magnets, and in our tests on 54 other crystals with direct gaps over 1.2 eV, it missed the refractive index measured below the gap by 3% on average."}, "notes": ["The onsets share the error of HSE06's gap. In our tests on 44 magnetic insulators of 3d metals, HSE06 missed the measured gap, mostly an edge of absorption, by 0.7 eV on average, and was usually too wide.", "The remaining notes are on the crystal's structure and ground state.", "In our tests on five chlorides and bromides, the gap in r²SCAN with a U was up to 1.5 eV too narrow.", "r²SCAN+U+rVV10 can choose the wrong magnetic order, or give one to a crystal that really has none.", "With a U, an order of the d orbitals can distort a crystal far more than it really does."], "caution": "Some of these results are doubtful; see the notes after them.", "structure": {"cell": {"a": 4.943, "b": 6.808, "c": 6.783, "beta": 90.17}, "sites": [["Rb", "1a", 0, 0, 0], ["Rb", "1f", 0, 0.5, 0.5], ["Co", "1e", 0.5, 0.5, 0], ["Cl", "1b", 0, 0.5, 0], ["Cl", "4o", 0.498, 0.2622, 0.2371]], "relaxed_in": "r²SCAN+U+rVV10 (U = 2.3 eV on Co)", "starting_structure": "a calculated one, made by putting other elements into a structure from the Materials Project or the Crystallography Open Database and relaxing it with the learned potential PET-OMat"}, "values": {"refractive_index_at_long_wavelengths": 1.89, "electronic_permittivity": 3.56, "refractive_index_at_589_nm": 2.32, "refractive_index_at_589_nm_by_polarisation": {"along a": 1.78, "along c": 2.54, "along b": 2.57}, "birefringence_at_long_wavelengths": 0.246, "birefringence_at_589_nm": 0.784, "abbe_number": null, "onset_of_direct_absorption_at_1_per_μm_eV": 1.72, "onset_above_band_gap_eV": 0.06, "onset_of_direct_absorption_at_10_per_μm_eV": 2.18, "direct_absorption_at_589_nm_per_μm": 3.6, "efficiency_of_an_ideal_solar_cell_0.5_μm_thick_by_direct_absorption_percent": 26.6}, "ground_state": {"method": "r²SCAN+U+rVV10", "program": "dft", "energy_above_hull_meV_per_atom": 52, "magnetic_order": "antiferromagnetic"}, "notes_on_the_results": {"notes": ["Every transition is moved up by 1.01 eV, which makes the least direct gap 1.67 eV, as in HSE06. That is also its band gap.", "The transition across r²SCAN+U+rVV10's least direct gap is forbidden or nearly so: its Kane energy 2|p|²/m is under 0.01 eV. The first transition at that point whose mean Kane energy is 1 eV or more lies 2.66 eV higher.", "Some polarisation reaches 1 per μm at 1.71 eV, and at 3.91 eV all of them do, a spread of 2.20 eV. The first polarisation lies along c and the last along a, 90° apart. In between, the strongest absorption falls back to 0.62 per μm, at 3.66 eV.", "Up to 9 eV, the mean ε₂, smoothed by 0.1 eV, has peaks of 3.3 at 2.3 eV, 4.6 at 4.3 eV, 1.5 at 6.8 eV and 0.55 at 7.5 eV.", "Light of 589 nm lies above the direct gap, so the index there is the real part of a complex one, which we haven't tested and which can change fast with the wavelength. The mean index doesn't rise from 656 nm to 486, where it is 2.15 and 1.50, so it has no Abbe number.", "Sunlight (AM1.5G) offers 23.4 mA/cm² above the band gap of 1.67 eV, of which a film 500 nm thick on a mirror, with no reflection at its front, absorbs 21.1. With only the radiative loss of a perfect absorber with that gap, a film's efficiency would be 26.6%. That is as uncertain as the absorption near the edge.", "The shift exceeds the gap that it corrects, so the strength of the absorption near the edge is uncertain. Where that absorption is strong, the index is uncertain too, even at long wavelengths. In a magnet one shift for all transitions is crude, and those within an ion's own shell, which colour many such crystals, are missing.", "The remaining notes are on the crystal's structure and ground state.", "The crystal's structure is within 0.1 Å of space group P4/mmm.", "The crystal's relaxation began in space group P4/mmm with 8 atoms in the primitive cell, and didn't keep that symmetry."]}, "run_times": {"this_property": ["HSE06 single point with band energies (16 atoms, 3×3×3 k-mesh, bands at 5 k-points, spin-polarised): 60 s on 16 vCPUs (Intel Xeon).", "r²SCAN+U+rVV10 single point with independent-particle optics (16 atoms, 90 k-points, 161 bands, k·p interpolation between the k-points, spin-polarised): 1.8 min on 16 vCPUs (Intel Xeon).", "r²SCAN+U+rVV10 single point with independent-particle optics (16 atoms, 90 k-points, 1 k-point for the optics, 36 empty bands, spin-polarised): 76 s on 16 vCPUs (Intel Xeon).", "Together these used 65 vCPU-minutes."]}}